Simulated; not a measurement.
{"material": "amorphous SiO₂/largely crystalline HfO₂ with an oxide layer of 75% Al and 25% Ho", "family": "dipole layers between amorphous silica and largely crystalline hafnia", "design": {"dopant": "Al", "codopant": "Ho", "share": 25}, "added_cations_1e14_per_cm2": {"Al": 5.44, "Ho": 1.81}, "method": "Learned potentials made this structure. NEP89 quenched the two films, and PET-MAD relaxed them, and then, with every mass set to 25 u, melted the middle of the stack at 5000 K, held it at 3200 K for 4.5 ps, cooled it to 1400 K in 9 ps and then to 100 K, and relaxed it. r²SCAN in our DFT code at 500 eV (PAW, Γ point, dipole correction) then relaxed it for up to 12 steps, towards 0.12 eV/Å. Atoms tagged 0 stayed where the potentials put them, and those tagged 2 moved as one body. The undoped stacks' and crystalline oxides' values were calculated beforehand in our DFT code, with the same PAW files. A threshold shift is the vacuum step of a blank, which is the same stack with a layer of HfO₂, less this stack's. The learned potential is poor for open 4f shells, so it melted Y in place of Ho, and only the DFT relaxation tells the two apart. There Ho is trivalent, with its 4f electrons held in the core, so their levels are left out of the gap.", "check_against_measurements": "This method missed its check: for six elements, differences between mean shifts were 0.32 V off, where 0.25 was allowed and predicting no change gives 0.44. That supports a large change's direction, and not its size. The other quantities are unchecked. Measured with Al alone, in other stacks: +40 mV for each 10¹⁴/cm² (Suarez-Segovia et al., IEEE Electron Device Letters), and +0.12 V for 0.56 nm of its oxide (Zheng et al., IEEE Transactions on Electron Devices, 2022). No measured shift was compared for Ho.", "limits": "There is no silicon channel, gate metal or fixed charge, and the layer was put at the interface by hand. The potentials have no explicit long-range electrostatics. PET-MAD's energies favour large dipoles more than r²SCAN's do, so it probably exaggerates differences between layers. The slab's free faces can set its gap. The melt's height is fixed by an assumed volume for each oxide, which the added thickness mostly repeats.", "note": "This is one small glass. Its step scatters from glass to glass by 0.6 to 1.2 V, depending on the layer, so only the mean of many is a prediction. A state's shares are as our DFT code divides it among the atoms, and another division would give other shares.", "caution": "Some of these results are doubtful; see the notes after them.", "zero_of_the_shifts": "The blank only adds HfO₂ to HfO₂, which should shift nothing, yet its vacuum step lies 0.26 ± 0.05 V from that of the stack with no layer, for an unknown cause. So the zero of these shifts is unsure by about that much, and those from the blank were mostly more negative than the measured ones.", "threshold_shift_of_all_cells_V": {"mean": 0.084, "standard_error": 0.072, "cells": 127, "mean_from_the_stack_with_no_layer": 0.348}, "r2SCAN": {"vacuum_step_hafnia_less_silica_eV": -1.286, "slab_gap_eV": 4.161, "highest_filled_state_shares": {"O": 0.94, "Si": 0.0, "Hf": 0.01, "Al": 0.03, "Ho": 0.02}, "lowest_empty_state_shares": {"O": 0.39, "Si": 0.0, "Hf": 0.6, "Al": 0.01, "Ho": 0.0}, "threshold_shift_V": 0.232, "largest_force_left_eV_per_angstrom": 0.105, "dopants": {"Al": {"effective_coordination_number": 3.88, "oxygen_bond_angstrom": 1.774, "share_of_its_oxygens_on_Si": 0.29, "share_of_its_oxygens_on_Hf": 0.53}, "Ho": {"effective_coordination_number": 5.01, "oxygen_bond_angstrom": 2.289, "share_of_its_oxygens_on_Si": 0.36, "share_of_its_oxygens_on_Hf": 0.36}}, "Si_O_Si_bridges": 44, "oxygens_on_one_Si": 8, "O_O_bonds": 0}, "structure_from_the_learned_potentials": {"cell_angstrom": [10.5, 10.5, 29.0], "elements": "O Si O O O Si Si Si Si O O Si O O Si O O Si O O O Si O O O O O Si Si Si O O O O O Si O Si O Si O O O Si Si O O O Si Si O O Si O Si O O O O O O Si O O Si O O O O O O Si Hf O O Hf O Hf O Hf O O Hf O Hf O O O O O Hf Hf Hf O O Hf O O O Hf O Hf O Hf O O O O Hf Hf Hf Hf O Hf O O O Hf O O O O O Hf O Hf O O O O Hf O O O O Hf O O O O O Hf O O Al Al O Al O O Al O O O O O Ho Al O Ho Al O O O", "tags": "00010110100001111010110111100011010001011100000110011110100001100101011122221121112222111111222122112222111122111222211221212211111221112122221111111111111111111111", "positions_angstrom": [[9.705, 2.914, 5.474], [5.353, 4.503, 6.885], [2.316, 9.972, 5.998], [6.196, 3.557, 10.711], [0.91, 6.389, 7.814], [8.983, 6.038, 12.231], [4.986, 1.94, 13.942], [0.956, 6.766, 6.215], [1.348, 6.944, 13.184], [6.154, 0.969, 8.08], [7.594, 1.298, 5.912], [10.492, 2.656, 8.624], [0.578, 3.699, 7.528], [7.422, 8.579, 10.302], [4.799, 2.776, 11.04], [1.666, 7.407, 10.12], [2.274, 9.91, 10.353], [9.18, 1.547, 6.25], [5.454, 10.177, 10.261], [6.654, 5.392, 6.505], [1.192, 3.496, 11.843], [2.528, 8.431, 11.064], [1.204, 1.643, 9.002], [9.623, 9.922, 13.105], [7.607, 6.421, 12.971], [5.117, 1.915, 12.327], [9.208, 4.434, 12.213], [7.882, 5.614, 7.511], [3.874, 9.891, 6.535], [2.011, 6.292, 9.0], [10.268, 6.706, 12.948], [6.395, 6.183, 10.257], [5.508, 2.968, 6.368], [2.26, 5.794, 12.433], [10.183, 0.298, 5.901], [0.75, 9.684, 6.464], [4.953, 0.424, 5.832], [7.74, 7.119, 9.806], [9.308, 1.839, 7.849], [2.293, 4.561, 11.387], [10.24, 10.445, 10.482], [3.79, 3.97, 11.469], [0.666, 5.363, 5.392], [6.073, 1.426, 6.514], [3.725, 6.947, 6.697], [9.153, 5.271, 6.666], [5.13, 4.514, 8.506], [2.07, 4.902, 9.805], [10.108, 3.282, 11.559], [10.303, 4.247, 6.207], [4.221, 5.457, 6.24], [9.891, 3.316, 9.952], [1.03, 0.045, 9.483], [7.808, 0.373, 11.415], [6.324, 4.668, 9.588], [3.804, 10.355, 8.099], [9.733, 1.879, 12.212], [2.442, 7.147, 5.761], [4.506, 8.368, 6.46], [0.769, 9.697, 8.097], [0.193, 8.203, 5.998], [6.71, 9.744, 11.149], [3.519, 1.272, 14.215], [7.91, 7.113, 8.161], [4.909, 0.551, 9.049], [1.775, 8.377, 12.534], [7.689, 4.542, 8.732], [4.312, 1.899, 9.773], [3.37, 6.848, 8.294], [4.02, 7.894, 11.34], [8.974, 6.516, 10.643], [9.401, 0.347, 11.828], [0.878, 6.567, 23.17], [0.87, 2.565, 21.601], [0.878, 5.09, 21.786], [4.376, 1.313, 23.182], [6.802, 7.95, 17.3], [2.726, 10.242, 18.206], [2.628, 5.417, 23.602], [0.674, 2.849, 19.456], [4.06, 3.475, 17.701], [6.21, 1.023, 14.431], [6.125, 3.976, 22.076], [6.128, 0.165, 23.608], [0.874, 1.31, 23.181], [7.874, 10.344, 21.787], [5.846, 1.081, 19.443], [2.629, 3.796, 19.915], [2.504, 9.044, 19.949], [4.853, 9.308, 15.014], [5.185, 4.709, 16.142], [4.515, 2.455, 19.536], [7.876, 6.566, 23.172], [4.372, 7.814, 21.594], [0.876, 10.345, 21.78], [7.697, 4.744, 18.904], [2.625, 2.607, 23.556], [7.871, 2.566, 21.596], [7.66, 8.917, 14.886], [9.963, 0.272, 17.664], [6.128, 7.856, 23.549], [7.875, 1.315, 23.18], [4.377, 10.341, 21.793], [2.626, 3.975, 22.08], [9.556, 3.984, 19.998], [2.281, 4.183, 16.15], [9.763, 5.288, 15.711], [5.069, 3.392, 14.678], [6.126, 9.228, 22.077], [9.625, 9.231, 22.066], [5.107, 7.875, 16.429], [2.729, 5.112, 18.323], [7.931, 2.806, 18.307], [4.376, 6.561, 23.177], [2.62, 7.859, 23.547], [9.618, 2.611, 23.558], [7.872, 7.816, 21.587], [0.993, 7.801, 19.445], [0.856, 9.344, 18.052], [9.627, 5.421, 23.6], [4.375, 5.09, 21.786], [1.366, 6.73, 17.386], [9.626, 7.862, 23.537], [4.691, 7.497, 19.577], [4.372, 2.562, 21.597], [2.624, 9.227, 22.072], [3.596, 0.997, 16.772], [9.922, 1.283, 19.477], [6.367, 6.427, 19.513], [6.063, 8.931, 20.016], [7.798, 8.103, 19.229], [9.627, 0.167, 23.598], [6.126, 5.415, 23.6], [9.692, 8.586, 19.971], [2.921, 1.221, 19.473], [7.773, 1.426, 19.607], [2.621, 0.164, 23.601], [4.191, 8.794, 18.003], [7.875, 5.094, 21.784], [0.878, 7.816, 21.583], [6.123, 2.607, 23.551], [9.624, 3.978, 22.081], [6.082, 3.834, 19.961], [9.522, 0.523, 15.832], [3.507, 10.45, 15.313], [0.751, 5.128, 16.452], [5.355, 6.401, 14.968], [9.271, 9.646, 14.79], [4.314, 6.188, 17.444], [2.756, 6.541, 19.684], [2.655, 2.524, 16.772], [6.186, 9.136, 12.575], [6.912, 4.943, 16.96], [0.828, 4.408, 18.14], [2.356, 9.352, 16.014], [1.715, 6.883, 14.751], [5.509, 6.963, 12.586], [1.239, 7.99, 16.04], [8.762, 6.478, 18.403], [8.353, 6.78, 15.929], [6.377, 9.839, 14.21], [8.189, 10.168, 18.493], [1.197, 1.74, 17.585], [10.047, 8.346, 15.755]]}, "structure_after_r2SCAN": {"cell_angstrom": [10.5, 10.5, 29.0], "elements": "O Si O O O Si Si Si Si O O Si O O Si O O Si O O O Si O O O O O Si Si Si O O O O O Si O Si O Si O O O Si Si O O O Si Si O O Si O Si O O O O O O Si O O Si O O O O O O Si Hf O O Hf O Hf O Hf O O Hf O Hf O O O O O Hf Hf Hf O O Hf O O O Hf O Hf O Hf O O O O Hf Hf Hf Hf O Hf O O O Hf O O O O O Hf O Hf O O O O Hf O O O O Hf O O O O O Hf O O Al Al O Al O O Al O O O O O Ho Al O Ho Al O O O", "tags": "00010110100001111010110111100011010001011100000110011110100001100101011122221121112222111111222122112222111122111222211221212211111221112122221111111111111111111111", "positions_angstrom": [[9.705, 2.914, 5.474], [5.353, 4.503, 6.885], [2.316, 9.972, 5.998], [6.174, 3.604, 10.72], [0.91, 6.389, 7.814], [8.932, 5.959, 12.224], [4.826, 1.8, 13.786], [0.956, 6.766, 6.215], [1.328, 6.868, 13.136], [6.154, 0.969, 8.08], [7.594, 1.298, 5.912], [10.492, 2.656, 8.624], [0.578, 3.699, 7.528], [7.46, 8.601, 10.277], [4.81, 2.756, 11.01], [1.632, 7.401, 10.116], [2.223, 9.913, 10.384], [9.18, 1.547, 6.25], [5.417, 10.124, 10.22], [6.654, 5.392, 6.505], [1.129, 3.534, 11.865], [2.485, 8.426, 11.066], [1.204, 1.643, 9.002], [9.478, 9.778, 12.922], [7.598, 6.391, 13.033], [5.225, 1.827, 12.219], [9.088, 4.348, 12.197], [7.882, 5.614, 7.511], [3.874, 9.891, 6.535], [2.011, 6.292, 9.0], [10.281, 6.605, 12.805], [6.356, 6.214, 10.238], [5.508, 2.968, 6.368], [2.318, 5.776, 12.407], [10.183, 0.298, 5.901], [0.75, 9.684, 6.464], [4.953, 0.424, 5.832], [7.725, 7.128, 9.796], [9.308, 1.839, 7.849], [2.283, 4.528, 11.38], [10.172, 10.446, 10.392], [3.746, 3.868, 11.49], [0.666, 5.363, 5.392], [6.073, 1.426, 6.514], [3.725, 6.947, 6.697], [9.153, 5.271, 6.666], [5.13, 4.514, 8.506], [2.088, 4.895, 9.8], [10.063, 3.243, 11.562], [10.303, 4.247, 6.207], [4.221, 5.457, 6.24], [9.878, 3.302, 9.95], [1.009, 0.048, 9.473], [7.748, 0.44, 11.309], [6.32, 4.687, 9.58], [3.804, 10.355, 8.099], [9.749, 1.812, 12.196], [2.442, 7.147, 5.761], [4.506, 8.368, 6.46], [0.769, 9.697, 8.097], [0.193, 8.203, 5.998], [6.697, 9.758, 11.092], [3.379, 1.056, 13.801], [7.91, 7.113, 8.161], [4.909, 0.551, 9.049], [1.764, 8.331, 12.558], [7.689, 4.542, 8.732], [4.318, 1.91, 9.729], [3.37, 6.848, 8.294], [3.98, 7.897, 11.302], [8.9, 6.454, 10.645], [9.334, 0.323, 11.734], [0.568, 6.469, 22.878], [0.56, 2.467, 21.31], [0.568, 4.992, 21.494], [4.066, 1.215, 22.89], [6.471, 7.831, 17.031], [2.44, 10.144, 17.89], [2.318, 5.318, 23.31], [0.367, 2.739, 19.158], [3.742, 3.383, 17.436], [6.01, 0.946, 14.457], [5.816, 3.878, 21.784], [5.818, 0.066, 23.316], [0.565, 1.212, 22.89], [7.564, 10.245, 21.496], [5.53, 0.973, 19.148], [2.31, 3.699, 19.647], [2.173, 8.978, 19.653], [4.613, 9.185, 14.761], [4.871, 4.606, 15.894], [4.222, 2.358, 19.252], [7.567, 6.468, 22.88], [4.063, 7.716, 21.302], [0.566, 10.247, 21.488], [7.4, 4.642, 18.613], [2.315, 2.508, 23.264], [7.562, 2.468, 21.304], [7.446, 8.816, 14.746], [9.673, 0.145, 17.416], [5.819, 7.758, 23.258], [7.566, 1.216, 22.888], [4.067, 10.243, 21.501], [2.316, 3.876, 21.788], [9.26, 3.896, 19.7], [2.003, 4.065, 15.822], [9.495, 5.201, 15.42], [4.76, 3.258, 14.489], [5.816, 9.13, 21.786], [9.316, 9.132, 21.774], [4.783, 7.76, 16.176], [2.408, 5.026, 18.076], [7.62, 2.699, 18.012], [4.067, 6.463, 22.885], [2.31, 7.761, 23.255], [9.309, 2.512, 23.266], [7.562, 7.718, 21.295], [0.699, 7.7, 19.178], [0.58, 9.187, 17.698], [9.318, 5.323, 23.308], [4.066, 4.992, 21.495], [1.063, 6.62, 17.223], [9.317, 7.763, 23.245], [4.401, 7.385, 19.301], [4.063, 2.464, 21.305], [2.315, 9.129, 21.78], [3.269, 0.926, 16.407], [9.603, 1.186, 19.209], [6.065, 6.307, 19.238], [5.761, 8.822, 19.723], [7.493, 8.004, 18.926], [9.318, 0.068, 23.306], [5.817, 5.316, 23.308], [9.397, 8.512, 19.664], [2.622, 1.144, 19.137], [7.457, 1.325, 19.313], [2.312, 0.066, 23.309], [3.884, 8.696, 17.738], [7.566, 4.995, 21.493], [0.569, 7.717, 21.291], [5.813, 2.509, 23.259], [9.315, 3.88, 21.789], [5.779, 3.725, 19.672], [9.305, 0.395, 15.58], [3.234, 10.327, 14.98], [0.509, 5.045, 16.103], [5.117, 6.299, 14.704], [9.065, 9.494, 14.581], [3.992, 6.083, 17.178], [2.466, 6.441, 19.449], [2.331, 2.44, 16.513], [6.15, 9.129, 12.485], [6.6, 4.842, 16.69], [0.553, 4.25, 17.798], [2.109, 9.246, 15.739], [1.542, 6.729, 14.73], [5.478, 6.986, 12.509], [0.961, 7.92, 15.928], [8.45, 6.376, 18.109], [8.046, 6.645, 15.618], [6.184, 9.786, 14.141], [7.876, 10.069, 18.202], [0.889, 1.603, 17.309], [9.787, 8.172, 15.514]]}, "notes_on_the_results": {"known_limit": "Where our DFT code holds a lanthanide's 4f shell in the core, it uses pslibrary's PAW files with an added f projector. That projector was set by agreement with VASP, so a repeat in VASP isn't wholly independent. "}, "run_times": ["melt and quench of 2 cells with the learned potential PET-MAD, 64 runs (164 atoms): 3,241 to 6,886 s each on 4 vCPUs (AMD EPYC, Intel Xeon).", "r²SCAN relaxation in our DFT code, 128 runs (164 atoms): 120 to 968 s each on 16 vCPUs (AMD EPYC, Intel Xeon).", "HSE06 single point in our DFT code, 4 runs (164 atoms): 566 to 756 s each on 16 vCPUs (AMD EPYC, Intel Xeon)."]}